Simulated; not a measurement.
{"formula": "AuSb5", "space_group": "C2/m", "property": "orbital make-up of the electronic states", "method": {"name": "r²SCAN+rVV10, with Löwdin's projections of the states", "program": "our DFT code", "known_error": "In our tests on 61 crystals, our DFT code and VASP agreed within 0.05 eV on a centre and 1 point on a share nine times in ten, but another choice of orbitals often changes a share by 10 to 60% of itself, and typically moves a centre by 0.1 eV, or by 0.3 for an early metal's d and 0.7 for a metal's p."}, "notes": ["Our DFT code projects the states on free atoms' orbitals, made orthogonal by Löwdin's method, and our own script averages over energy, so counts and shares are approximate.", "A shell's centre is the mean energy of the middle 80% of its filled states, over all its element's atoms, and its marks are the means around their 10% and 90% points. Its count includes its share of the bonds, so a formally empty shell has one too.", "Energies are from the Fermi level, and states are counted down to −12 eV, or −17 for Sb 5s and Sb 5p. A shell may have gaps between its marks, so its centre is a mean and needn't be a level. Weight in a distant band can pull a mark far out, and the centre too.", "Densities of states are of both spins, and are converged to about 5%, except beside narrow peaks and in dips. Those at the Fermi level are averaged over about 0.1 eV, so beside a steep edge they take in its tail.", "The rest of the states lies in shells that aren't named, such as most elements' outer s, or in no orbital, as between the atoms. Most metals' empty p shells aren't projected on, so their neighbours' counts and shares take in part of that weight.", "These states are calculated without spin–orbit coupling, which would split Au 5d and Sb 5p."], "values": {"filled_shells": {"Au 5d": {"electrons_per_atom": 9.6, "centre_eV": -4.76, "lower_mark_eV": -5.7, "upper_mark_eV": -3.4}, "Sb 5s": {"electrons_per_atom": 1.8, "centre_eV": -9.23, "lower_mark_eV": -11.9, "upper_mark_eV": -3.5}, "Sb 5p": {"electrons_per_atom": 3.2, "centre_eV": -3.31, "lower_mark_eV": -8.0, "upper_mark_eV": -0.7}}, "states_at_the_fermi_level_per_eV_per_atom": 0.42, "mean_states_per_eV_per_atom_in_ranges_from_the_fermi_level": {"−1.5 to 0 eV": 0.51, "−0.3 to 0 eV": 0.41, "0 to 0.3 eV": 0.42, "0 to 1.5 eV": 0.43}, "shares_at_the_fermi_level_percent": {"Sb 5p": 78, "Sb 5s": 10, "Au 5d": 4, "the rest": 8}, "states_at_the_fermi_level_per_eV_per_atom_of_its_element": {"Au 5d": 0.11, "Sb 5s": 0.051, "Sb 5p": 0.39}}, "structure": {"cell": {"a": 12.714, "b": 4.236, "c": 7.309, "beta": 125.41}, "sites": [["Au", "2a", 0, 0, 0], ["Sb", "2d", 0, 0.5, 0.5], ["Sb", "4i", 0.1533, 0, 0.4579], ["Sb", "4i", 0.3342, 0, 0.9963]], "relaxed_in": "r²SCAN+rVV10", "starting_structure": "a calculated one from the Alexandria database"}, "ground_state": {"method": "r²SCAN+rVV10", "program": "our DFT code", "energy_above_hull_meV_per_atom": 51, "magnetic_order": "none"}, "notes_on_the_results": {"notes": ["Within 1.5 eV of the Fermi level the density of states, per eV and atom and averaged over about 0.1 eV, is highest (0.62) at −1.30 eV. Within 1.5 eV of the Fermi level it is lowest (0.40) at +0.35 eV."]}, "run_times": {"this_property": ["Our DFT code, r²SCAN+rVV10 single point with density of states (6 atoms, 10×10×10 k-mesh, 18×18×18 k-mesh for the density of states): 68 s on 16 vCPUs (AMD EPYC)."]}}